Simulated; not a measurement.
{"material": "La3Ge3Cl2", "space_group": "C2/m (12)", "method": "Plane-wave PAW DFT in our DFT code, on a perfect, fully ordered crystal, which may really be disordered, or stable only at another pressure or temperature. The main method, r²SCAN, relaxed it at 0 K within its space group, and searched its primitive cell for a lower electronic or magnetic state. Its Fermi surface is in r²SCAN, PBEsol, LAK (the meta-GGA of Lebeda, Aschebrock and Kümmel), HSE06 and r²SCAN with spin–orbit coupling, all from that structure and any moments, with no further search. Spin–orbit coupling is left out unless it's named. The interpolated bands were cut into sheets at a row of energies, for a thermal mean at 295 K, and Chambers's formula was summed over the electrons' semiclassical orbits on them, without magnetic breakdown. Except in any section on phonons, the scattering isn't calculated. Every state is assumed to have either the same mean free path λ or the same relaxation time, whose size then cancels from the weak-field Hall coefficient. In r²SCAN with spin–orbit coupling the sheets are the program's coarser ones, since the run with the usual ones failed. The Hall tensors for assumed scattering in r²SCAN, PBEsol, LAK, HSE06 and r²SCAN with spin–orbit coupling, at 295 and 0 K, and any bands' parts of them, come instead from further runs, in which our own code summed the weak-field limit of Chambers's formula over the sheets' triangles, with no orbits. Those sheets were cut at the usual accuracy.", "definitions": "The Hall tensor R is that of E = (R B) × J, and is negative for electrons. Its mean is a third of its trace. The Hall density is 1/|eR|, from that mean, and counts the carriers only for a single round pocket. ρλ is the resistivity times an equal path, and its mean is that of the mean conductivity. The Hall mobility is the size of the mean R over the mean resistivity, so in an anisotropic metal it mixes directions. It's left out where the anisotropy is extreme, or puts it above the mobility for every choice of axes. The ballistic conductance is per area of the named plane. x lies along a, y in the plane of a and b, and z at right angles to both.", "tests": "Our tests, as shares of a Hall tensor's largest component (or of 0.5e-10 m³/C, if that is more), for assumed scattering: in the main method, finer meshes and sheets moved about 4,000 metals' tensors at 0 K by a median 0.3%, about one in 100 by over 10%, and the worst by 56%. Our own sum over the triangles stands in for the orbits where the usual sheets failed, where ρλ differs over tenfold between directions, or where the tensors at 0 and 295 K lie very far apart. In PBEsol, VASP with BoltzTraP2 repeated 131 cells of up to 8 atoms within a median 2.5% for equal paths and 5% for equal times, though a tenth were over about 20% off, and the worst 73%. The finer settings moved the mean transverse magnetoresistance at 100 T nm by a median 0.3% of itself and up to 20%, where it's over 0.001%. HSE06's k-mesh is twice as coarse as the others', and neither it nor the phonons' meshes were tested.", "lab_check": "Our Hall coefficients missed their lab check, which was fixed beforehand for equal paths. In 15 nonmagnetic compounds at room temperature, two of them silicides and none an aluminide, the main method's differed from the measured ones by a median 59%, with one sign wrong, and 5 of 14 elements' signs were wrong too. For equal times the compounds' differed by 57%, with no sign wrong. With the phonons' own scattering they differed by 39%, with no sign wrong, in the 14 that gave a value. Most of the measurements are of films or were read off figures, and three doubtful ones were left out. Other studies of three of our worst misses, which we looked for only afterwards, differ from those used by up to tenfold and lie nearer to ours, so these figures may overstate our errors up to twofold.", "doubts": ["Dispersion may matter to its structure, and was left out, so any weakly bound layers or chains may lie too far apart.", "Some of these results are doubtful; see the notes after them."], "with_the_phonons'_scattering": "Its phonons weren't calculated, so its stability is unchecked too.", "Hall_coefficient_at_295_K_for_assumed_scattering_1e-10_m3_C": {"r²SCAN": {"equal_mean_free_paths": {"xx": -12.6, "xz": -0.204, "yy": 40.6, "zx": -0.26, "zz": -11.7, "mean": 5.42}, "equal_relaxation_times": {"xx": -10.1, "xz": 0.435, "yy": 10.2, "zx": -0.536, "zz": -14.5, "mean": -4.79}}, "PBEsol": {"equal_mean_free_paths": {"xx": -8.04, "xz": 1.85, "yy": 43.9, "zx": 3.51, "zz": -13.6, "mean": 7.42}, "equal_relaxation_times": {"xx": -8.18, "xz": 1.67, "yy": 14.9, "zx": 3.4, "zz": -15.5, "mean": -2.94}}, "LAK": {"equal_mean_free_paths": {"xx": -11.9, "xz": 0.379, "yy": 42.2, "zx": 2.29, "zz": -10.7, "mean": 6.5}, "equal_relaxation_times": {"xx": -9.83, "xz": 0.753, "yy": 11.1, "zx": 0.532, "zz": -15.1, "mean": -4.59}}, "HSE06": {"equal_mean_free_paths": {"xx": -8.95, "xz": 1.7, "yy": 55.7, "zx": 4.87, "zz": -11.5, "mean": 11.8}, "equal_relaxation_times": {"xx": -9.54, "xz": 1.62, "yy": 19.9, "zx": 4.25, "zz": -15.6, "mean": -1.74}}, "r²SCAN with spin–orbit coupling": {"equal_mean_free_paths": {"xx": -12.6, "xz": -0.05, "yy": 39.3, "zx": 0.045, "zz": -12.1, "mean": 4.89}, "equal_relaxation_times": {"xx": -9.63, "xz": 0.56, "yy": 9.48, "zx": -0.345, "zz": -14.7, "mean": -4.96}}}, "its_mean_for_equal_paths": {"sign": "All 5 methods with a value have it positive, though they share that assumption.", "range_across_methods_1e-10_m3_C": 6.91, "as_percent_of_their_mean_size": 96.0, "equal_times_give_the_opposite_sign_in": ["r²SCAN", "PBEsol", "LAK", "HSE06", "r²SCAN with spin–orbit coupling"]}, "by_band_in_r²SCAN_for_equal_paths": {"about": "The bands near the Fermi level, upwards in energy, but for those with next to no part. Two that a screw axis sticks together on a face of the zone count as one.", "bands": [{"percent_of_the_conductivity": 28.6, "part_of_the_mean_Hall_coefficient_1e-10_m3_C": -0.565}, {"percent_of_the_conductivity": 30.9, "part_of_the_mean_Hall_coefficient_1e-10_m3_C": 5.34}, {"percent_of_the_conductivity": 40.3, "part_of_the_mean_Hall_coefficient_1e-10_m3_C": 1.31}, {"percent_of_the_conductivity": 0.2, "part_of_the_mean_Hall_coefficient_1e-10_m3_C": -0.662}]}, "magnetoresistance": {"about": "The rise of the resistivity in a field, in % and to no finer than 0.001, for equal paths. It depends only on the field times the path. A mean is over fields and currents along x, y and z. These values have no lab check.", "transverse_mean": {"r²SCAN": {"100 T nm": 2.6, "1000 T nm": 57.0}, "PBEsol": {"100 T nm": 2.7, "1000 T nm": 57.0}, "LAK": {"100 T nm": 2.6, "1000 T nm": 56.0}, "HSE06": {"100 T nm": 2.6, "1000 T nm": 50.0}, "r²SCAN with spin–orbit coupling": {"100 T nm": 2.4, "1000 T nm": 56.0}}, "longitudinal_mean": {"r²SCAN": {"100 T nm": 1.4, "1000 T nm": 20.0}, "PBEsol": {"100 T nm": 1.4, "1000 T nm": 20.0}, "LAK": {"100 T nm": 1.5, "1000 T nm": 20.0}, "HSE06": {"100 T nm": 1.4, "1000 T nm": 19.0}, "r²SCAN with spin–orbit coupling": {"100 T nm": 1.3, "1000 T nm": 19.0}}, "in_r²SCAN_at_100_T_nm": {"field along x": {"current along x": 2.4, "current along y": 1.1, "current along z": 7.0}, "field along y": {"current along x": 1.9, "current along y": 0.28, "current along z": 2.7}, "field along z": {"current along x": 2.3, "current along y": 0.43, "current along z": 1.4}}}, "Fermi_surface": {"r²SCAN": {"rho_lambda_1e-16_ohm_m2": {"xx": 338.0, "xz": 48.0, "yy": 23.6, "zx": 48.0, "zz": 91.8, "mean": 52.3}, "mean_speed_1e5_m_s": 3.63, "ballistic_conductance_1e15_S_m2": {"(001)": 0.103, "(100)": 0.0478, "(010)": 0.235, "(110)": 0.229, "(101)": 0.084, "(011)": 0.224, "(111)": 0.216}}, "PBEsol": {"rho_lambda_1e-16_ohm_m2": {"xx": 271.0, "xz": 34.0, "yy": 24.3, "zx": 34.0, "zz": 88.1, "mean": 52.6}, "mean_speed_1e5_m_s": 3.36, "ballistic_conductance_1e15_S_m2": {"(001)": 0.103, "(100)": 0.0532, "(010)": 0.231, "(110)": 0.225, "(101)": 0.0859, "(011)": 0.219, "(111)": 0.212}}, "LAK": {"rho_lambda_1e-16_ohm_m2": {"xx": 385.0, "xz": 53.7, "yy": 23.2, "zx": 53.7, "zz": 92.0, "mean": 51.9}, "mean_speed_1e5_m_s": 3.78, "ballistic_conductance_1e15_S_m2": {"(001)": 0.103, "(100)": 0.0453, "(010)": 0.238, "(110)": 0.232, "(101)": 0.0846, "(011)": 0.227, "(111)": 0.219}}, "HSE06": {"rho_lambda_1e-16_ohm_m2": {"xx": 311.0, "xz": 37.9, "yy": 23.6, "zx": 37.9, "zz": 88.6, "mean": 52.1}, "mean_speed_1e5_m_s": 4.51, "ballistic_conductance_1e15_S_m2": {"(001)": 0.104, "(100)": 0.0498, "(010)": 0.235, "(110)": 0.229, "(101)": 0.0861, "(011)": 0.224, "(111)": 0.217}}, "r²SCAN with spin–orbit coupling": {"rho_lambda_1e-16_ohm_m2": {"xx": 334.0, "xz": 46.4, "yy": 23.6, "zx": 46.4, "zz": 93.2, "mean": 52.6}, "mean_speed_1e5_m_s": 3.6, "ballistic_conductance_1e15_S_m2": {"(001)": 0.101, "(100)": 0.0478, "(010)": 0.234, "(110)": 0.229, "(101)": 0.0829, "(011)": 0.223, "(111)": 0.216}}}, "at_0_K": {"Hall_coefficient_1e-10_m3_C": {"r²SCAN": {"equal_mean_free_paths": {"xx": -19.6, "xz": -0.708, "yy": 57.4, "zx": 1.31, "zz": -11.6, "mean": 8.72}, "equal_relaxation_times": {"xx": -13.1, "xz": 0.544, "yy": 13.5, "zx": 1.57, "zz": -14.6, "mean": -4.75}}, "PBEsol": {"equal_mean_free_paths": {"xx": -2.94, "xz": 1.73, "yy": 72.8, "zx": 2.73, "zz": -8.8, "mean": 20.3}, "equal_relaxation_times": {"xx": -7.38, "xz": 1.5, "yy": 28.2, "zx": 2.92, "zz": -14.0, "mean": 2.29}}, "LAK": {"equal_mean_free_paths": {"xx": -18.6, "xz": -0.566, "yy": 62.0, "zx": 1.81, "zz": -10.9, "mean": 10.8}, "equal_relaxation_times": {"xx": -12.6, "xz": 0.78, "yy": 12.8, "zx": 2.15, "zz": -15.3, "mean": -5.01}}, "HSE06": {"equal_mean_free_paths": {"xx": -9.6, "xz": 2.58, "yy": 55.5, "zx": 6.16, "zz": -14.5, "mean": 10.5}, "equal_relaxation_times": {"xx": -12.3, "xz": 1.45, "yy": 20.4, "zx": 3.53, "zz": -17.7, "mean": -3.2}}, "r²SCAN with spin–orbit coupling": {"equal_mean_free_paths": {"xx": -19.6, "xz": -0.701, "yy": 58.0, "zx": 1.17, "zz": -11.8, "mean": 8.89}, "equal_relaxation_times": {"xx": -12.8, "xz": 0.624, "yy": 14.1, "zx": 1.63, "zz": -14.8, "mean": -4.49}}}, "largest_change_of_a_component_with_finer_meshes_and_sheets_in_r²SCAN": {"equal_mean_free_paths": {"1e-10_m3_C": 0.13, "percent_of_the_largest_component": 0.2}, "equal_relaxation_times": {"1e-10_m3_C": 0.062, "percent_of_the_largest_component": 0.4}}}, "copper_calculated_likewise": {"Hall_coefficient_at_295_K_1e-10_m3_C": {"with_the_phonons'_scattering": {"r²SCAN": -0.399, "PBEsol": -0.389, "RPBE": -0.477}, "equal_mean_free_paths": {"r²SCAN": -0.357, "PBEsol": -0.358, "LAK": -0.35, "HSE06": -0.375}, "equal_relaxation_times": {"r²SCAN": -0.452, "PBEsol": -0.453, "LAK": -0.444, "HSE06": -0.472}}, "transverse_magnetoresistance_at_100_T_nm_percent": {"r²SCAN": 0.027, "PBEsol": 0.027, "LAK": 0.027, "HSE06": 0.028}}, "structure_in_r²SCAN": {"conventional_cell": {"lengths_A": [18.1798, 4.3283, 10.803], "angles_deg": [90.0, 98.25, 90.0]}, "primitive_vectors_A": [[9.0899, -2.1642, 0.0], [9.0899, 2.1642, 0.0], [-1.5506, 0.0, 10.6912]], "fractional_sites": [["La", 0.033, 0.033, 0.3314], ["La", 0.967, 0.967, 0.6686], ["La", 0.1172, 0.1172, 0.991], ["La", 0.8828, 0.8828, 0.009], ["La", 0.1829, 0.1829, 0.648], ["La", 0.8171, 0.8171, 0.352], ["Ge", 0.4051, 0.4051, 0.2185], ["Ge", 0.5949, 0.5949, 0.7815], ["Ge", 0.4305, 0.4305, 0.4543], ["Ge", 0.5695, 0.5695, 0.5457], ["Ge", 0.4763, 0.4763, 0.884], ["Ge", 0.5237, 0.5237, 0.116], ["Cl", 0.2018, 0.2018, 0.3732], ["Cl", 0.7982, 0.7982, 0.6268], ["Cl", 0.2735, 0.2735, 0.8927], ["Cl", 0.7265, 0.7265, 0.1073]]}, "notes_on_the_results": {"doubts": ["In HSE06 the program warned of a possible lower state, with a gap or unpaired spins, though true metals can get that warning too. None was searched for.", "The mean Hall coefficient's sign depends on the scattering: r²SCAN's for equal paths is the opposite of that for equal times, and so may be wrong.", "In r²SCAN its ρλ differs 15-fold between directions, so a polycrystal's Hall coefficient can lie far from this mean."]}, "run_times": ["relaxation of the crystal in our DFT code, with no result as it ran out of memory: 459 s on 32 vCPUs (AMD EPYC).", "r²SCAN relaxation of the crystal, with a search for lower electronic states, in our DFT code (16 atoms): 1,203 s on 60 vCPUs (AMD EPYC).", "r²SCAN Fermi sheets at 295 K, with their orbits in a magnetic field, in our DFT code (16 atoms): 298 s on 16 vCPUs (AMD EPYC).", "r²SCAN Fermi sheets at 0 K, with their orbits in a magnetic field, in our DFT code, 2 runs (16 atoms): 83 to 390 s each on 16 vCPUs (AMD EPYC, Intel Xeon).", "PBEsol Fermi sheets at 295 K, with their orbits in a magnetic field, in our DFT code (16 atoms): 191 s on 16 vCPUs (AMD EPYC).", "PBEsol Fermi sheets at 0 K, with their orbits in a magnetic field, in our DFT code (16 atoms): 208 s on 16 vCPUs (Intel Xeon).", "LAK Fermi sheets at 295 K, with their orbits in a magnetic field, in our DFT code (16 atoms): 739 s on 16 vCPUs (Intel Xeon).", "LAK Fermi sheets at 0 K, with their orbits in a magnetic field, in our DFT code (16 atoms): 136 s on 16 vCPUs (AMD EPYC).", "HSE06 Fermi sheets at 295 K, with their orbits in a magnetic field, in our DFT code (16 atoms): 715 s on 16 vCPUs (AMD EPYC).", "HSE06 Fermi sheets at 0 K, with their orbits in a magnetic field, in our DFT code (16 atoms): 663 s on 16 vCPUs (AMD EPYC).", "r²SCAN with spin–orbit coupling Fermi sheets at 295 K, with their orbits in a magnetic field, in our DFT code, in which at least one calculation stopped for want of memory, 2 runs: 400 to 447 s each on 16 vCPUs (Intel Xeon).", "r²SCAN with spin–orbit coupling Fermi sheets at 295 K, with their orbits in a magnetic field, in our DFT code (16 atoms): 296 s on 32 vCPUs (Intel Xeon).", "r²SCAN with spin–orbit coupling Fermi sheets at 0 K, with their orbits in a magnetic field, in our DFT code, in which at least one calculation stopped for want of memory: 407 s on 16 vCPUs (Intel Xeon).", "r²SCAN with spin–orbit coupling Fermi sheets at 0 K, with their orbits in a magnetic field, in our DFT code (16 atoms): 480 s on 32 vCPUs (AMD EPYC 9755).", "r²SCAN Fermi sheets at 295 K, for the sum over their triangles, in our DFT code (16 atoms): 615 s on 16 vCPUs (Intel Xeon).", "PBEsol Fermi sheets at 295 K, for the sum over their triangles, in our DFT code (16 atoms): 536 s on 16 vCPUs (AMD EPYC).", "LAK Fermi sheets at 295 K, for the sum over their triangles, in our DFT code (16 atoms): 440 s on 16 vCPUs (AMD EPYC).", "HSE06 Fermi sheets at 295 K, for the sum over their triangles, in our DFT code (16 atoms): 2,207 s on 16 vCPUs (Intel Xeon).", "r²SCAN with spin–orbit coupling Fermi sheets at 295 K, for the sum over their triangles, in our DFT code, in which at least one calculation stopped for want of memory: 403 s on 16 vCPUs (AMD EPYC 9755).", "r²SCAN with spin–orbit coupling Fermi sheets at 295 K, for the sum over their triangles, in our DFT code, in which at least one calculation stopped for want of memory (16 atoms): 883 s on 32 vCPUs (AMD EPYC).", "r²SCAN with spin–orbit coupling Fermi sheets at 295 K, for the sum over their triangles, in our DFT code (16 atoms): 1,730 s on 32 vCPUs (Intel Xeon).", "r²SCAN Fermi sheets at 0 K, for the sum over their triangles, in our DFT code (16 atoms): 542 s on 16 vCPUs (Intel Xeon)."]}